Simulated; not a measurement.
{"formula": "KPbTiCl6", "space_group": "Cc", "property": "electric field gradients and quadrupole couplings", "method": {"name": "r²SCAN+U+rVV10 (U = 1.4 eV on Ti)", "program": "dft", "known_error": "In our tests on 74 crystals, none a known magnet or with a U, 83 quadrupole couplings lay typically 10% from the measured ones, but small ones can be far off, and in four salts with nearly degenerate d orbitals Fe's Mössbauer splittings were mostly 1.6 to 3 times too large."}, "notes": ["The gradients are for atoms at rest. Vzz is the tensor's principal value of largest size. A coupling is the size of eQVzz/h, for the isotope's tabulated quadrupole moment Q (Stone, IAEA, INDC(NDS)-0833, 2021). A site's number counts its element's sites in the structure's order.", "Spin–orbit coupling is left out, which can move the gradients at and beside Pb. In our tests it moved some heavy elements' by next to nothing, and Bi's in Bi₂Se₃ by over half.", "We haven't compared a gradient at Pb with measurement, so the known error doesn't cover it.", "The gradients are those of the magnetic state, whose order, uneven filling of the orbitals or slight distortion can give a site a gradient or an asymmetry that the structure's symmetry forbids. Where it makes a site's atoms differ, the largest is given. An NQR line leaves out the hyperfine field of that order, which would split it.", "The remaining notes are on the crystal's structure and ground state.", "In our tests on five chlorides and bromides, the gap in r²SCAN with a U was up to 1.5 eV too narrow.", "r²SCAN+U+rVV10 can choose the wrong magnetic order, or give one to a crystal that really has none.", "A U can give moments to a compound with one d electron that really has none, as it does the metal SrVO₃, and VO₂, whose ions really pair.", "With a U, an order of the d orbitals can distort a crystal far more than it really does."], "caution": "Some of these results are doubtful; see the notes after them.", "values": {"sites": {"K": {"Vzz_1e21_V_per_m2": 0.9, "asymmetry": 0.17, "isotope": "39K", "quadrupole_coupling_size_MHz": 1.31, "highest_NQR_line_MHz": 0.658}, "Pb": {"Vzz_1e21_V_per_m2": -5.88, "asymmetry": 0.32}, "Ti": {"Vzz_1e21_V_per_m2": 7.15, "asymmetry": 0.18, "isotope": "49Ti", "quadrupole_coupling_size_MHz": 42.7, "highest_NQR_line_MHz": 9.12}, "Cl1": {"Vzz_1e21_V_per_m2": 5.76, "asymmetry": 0.97, "isotope": "35Cl", "quadrupole_coupling_size_MHz": 11.4, "highest_NQR_line_MHz": 6.52}, "Cl2": {"Vzz_1e21_V_per_m2": -6.4, "asymmetry": 0.76, "Vzz_axis": "at 88° to its shortest bond (to Ti)", "isotope": "35Cl", "quadrupole_coupling_size_MHz": 12.6, "highest_NQR_line_MHz": 6.9}, "Cl3": {"Vzz_1e21_V_per_m2": -7.54, "asymmetry": 0.55, "Vzz_axis": "at 89° to its shortest bond (to Ti)", "isotope": "35Cl", "quadrupole_coupling_size_MHz": 14.9, "highest_NQR_line_MHz": 7.82}, "Cl4": {"Vzz_1e21_V_per_m2": -6.63, "asymmetry": 0.54, "Vzz_axis": "at 87° to its shortest bond (to Ti)", "isotope": "35Cl", "quadrupole_coupling_size_MHz": 13.1, "highest_NQR_line_MHz": 6.87}, "Cl5": {"Vzz_1e21_V_per_m2": -6.17, "asymmetry": 0.7, "Vzz_axis": "at 89° to its shortest bond (to Ti)", "isotope": "35Cl", "quadrupole_coupling_size_MHz": 12.2, "highest_NQR_line_MHz": 6.57}, "Cl6": {"Vzz_1e21_V_per_m2": -6.12, "asymmetry": 0.58, "Vzz_axis": "at 89° to its shortest bond (to Ti)", "isotope": "35Cl", "quadrupole_coupling_size_MHz": 12.1, "highest_NQR_line_MHz": 6.38}}}, "structure": {"cell": {"a": 6.97, "b": 11.838, "c": 11.243, "beta": 90.61}, "sites": [["K", "4a", 0, 0, 0], ["Pb", "4a", 0.0047, 0.3274, 0.2003], ["Ti", "4a", 0.4986, 0.1647, 0.1534], ["Cl", "4a", 0.0762, 0.1724, 0.767], ["Cl", "4a", 0.2099, 0.1179, 0.2644], ["Cl", "4a", 0.2129, 0.4624, 0.7638], ["Cl", "4a", 0.2696, 0.2808, 0.5253], ["Cl", "4a", 0.2795, 0.2779, 0.0274], ["Cl", "4a", 0.4401, 0.0041, 0.0246]], "relaxed_in": "r²SCAN+U+rVV10 (U = 1.4 eV on Ti)", "starting_structure": "a calculated one from the Alexandria database"}, "ground_state": {"method": "r²SCAN+U+rVV10", "program": "dft", "energy_above_hull_meV_per_atom": 14, "magnetic_order": "ferromagnetic", "kind_of_order_is_decided_in_this_method": false}, "notes_on_the_results": {"notes": ["By Löwdin's projections, Cl2's p orbital along the axis of Vzz holds 1.92 electrons, and the two across it 1.80 each on average; Cl3's p orbital along the axis of Vzz holds 1.94 electrons, and the two across it 1.80 each on average; Cl4's p orbital along the axis of Vzz holds 1.93 electrons, and the two across it 1.80 each on average. These counts move charge from anions to cations, so they compare only between sites with like neighbours, and to about 0.03 electron. In our tests an imbalance of under 0.2 electron followed the gradient poorly.", "Where the asymmetry is near 1, Vzz's sign and axis say little.", "The remaining notes are on the crystal's structure and ground state.", "The crystal's relaxation moved far from the starting structure.", "The crystal's relaxation began in space group P-31c with 18 atoms in the primitive cell, and didn't keep that symmetry.", "The magnetic order is undecided, since the lowest states are too close to rank with confidence.", "The gap depends on the order: in r²SCAN+U+rVV10 and on the same k-points, another state, with opposed spins and no net moment, has a gap that is 0.07 eV wider.", "The electrons with a U may settle in several states, and this is the lowest that a search found in this cell."]}, "run_times": {"this_property": ["r²SCAN+U+rVV10 single point with electric field gradients (18 atoms, 96 k-points, spin-polarised): 2.5 min on 16 vCPUs (Intel Xeon).", "r²SCAN+U+rVV10 single point (18 atoms, 96 k-points, spin-polarised): 93 s on 16 vCPUs (Intel Xeon).", "Together these used 65 vCPU-minutes."]}}